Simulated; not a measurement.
{"formula": "Sr2Pt2In", "space_group": "Immm", "property": "electric field gradients and quadrupole couplings", "method": {"name": "r²SCAN", "program": "dft", "known_error": "These runs use's own PAW data, which differ from the ground state's."}, "notes": ["The gradients are for atoms at rest. Vzz is the tensor's principal value of largest size. A coupling is the size of eQVzz/h, for the isotope's tabulated quadrupole moment Q (Stone, IAEA, INDC(NDS)-0833, 2021).", "Spin–orbit coupling is left out, which can move the gradients at and beside Pt and In. In our tests it moved some heavy elements' by next to nothing, and Bi's in Bi₂Se₃ by over half.", "We haven't compared a gradient at Pt with measurement, so the known error doesn't cover it."], "caution": "Some of these results are doubtful; see the notes after them.", "structure": {"cell": {"a": 4.508, "b": 5.949, "c": 9.403}, "sites": [["Sr", "4i", 0, 0, 0.302], ["Pt", "4g", 0, 0.2656, 0], ["In", "2b", 0, 0.5, 0.5]], "relaxed_in": "r²SCAN", "starting_structure": "a guess, made by putting other elements into a known structure and scaling its cell"}, "values": {"sites": {"Sr": {"Vzz_1e21_V_per_m2": -5.7, "asymmetry": 0.57, "isotope": "87Sr", "quadrupole_coupling_size_MHz": 42.0, "highest_NQR_line_MHz": 6.81}, "Pt": {"Vzz_1e21_V_per_m2": 26.3, "asymmetry": 0.93, "Vzz_axis": "along c"}, "In": {"Vzz_1e21_V_per_m2": 16.3, "asymmetry": 0.41, "isotope": "115In", "quadrupole_coupling_size_MHz": 304, "highest_NQR_line_MHz": 49.9}}}, "ground_state": {"method": "r²SCAN", "program": "dft", "energy_above_hull_meV_per_atom": 42, "magnetic_order": "none"}, "notes_on_the_results": {"notes": ["By Löwdin's projections in the DFT code, Pt's d orbitals hold 9.11 electrons, and dxy + dx²−y² − (dxz + dyz)/2 − dz² is −0.10, with z along the axis of Vzz. These counts move charge from anions to cations, so they compare only between sites with like neighbours, and to about 0.03 electron. A positive imbalance makes Vzz more positive, but uneven p orbitals, which aren't counted, often outweigh it.", "The gradient at Pt is what is left of large parts that cancel.", "At Sr and In, a coarser mesh of k-points may change the gradient by up to a quarter, or by 0.04 × 10²¹ V/m² where it is small.", "Where the asymmetry is near 1, Vzz's sign and axis say little.", "The remaining notes are on the crystal's structure and ground state.", "The crystal lies 42 meV per atom above another structure of this formula, a measured one (COD 7222640) in space group C2/c."]}, "run_times": {"this_property": ["r²SCAN single point with electric field gradients (5 atoms, 3,645 k-points): 39 s on 4 vCPUs (Intel Xeon).", "r²SCAN single point with electric field gradients on a coarser k-mesh as a check (5 atoms, 1,568 k-points): 48 s on 4 vCPUs (Intel Xeon).", "r²SCAN single point (5 atoms, 784 k-points): 12 s on 4 vCPUs (AMD EPYC).", "Together these used 6.6 vCPU-minutes."]}}